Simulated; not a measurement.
{"formula": "CuGaS2", "space_group": "I-42d", "property": "the electronic and static permittivities, Born charges and optical vibrations at Γ", "method": {"name": "the dielectric response, starting from the crystal as relaxed in RPBE", "program": "our DFT code", "run_in": "RPBE", "as_run": ["Our DFT code calculated the response to a field and the vibrations at Γ by perturbation theory in RPBE, for the relaxed crystal. The k-mesh may be coarse for the vibrations. It wasn't refined further, since a small error in their forces would change the static permittivity by under 4%."], "by_quantity": ["birefringence: RPBE, of the electrons alone, at long wavelengths; in size", "refractive index: RPBE, of the electrons alone, at long wavelengths"], "in_general": "Perturbation theory gives the electronic permittivity and, except in most magnets, the Born charges. Where it can't take the ground state's functional, another stands in. Harmonic vibrations give the ions' part. Against measurements, r²SCAN's electronic permittivity was typically 5% off (HSE06's 2%), at worst 31% high or 66% low, and the top frequency 3%. Across 120 crystals, r²SCAN's static permittivity was typically 4% off below 20, and 21% above. Our DFT code gives the electrons' response and force constants. A repeat uses VASP. Our own scripts take slopes where runs give only forces or Berry phases, impose symmetry and sum rules, find the modes, and apply Gonze and Lee's formulas.", "caveats": ["In our tests r²SCAN's ε∞ was 7% above measurement in GaAs, but 29% in Cu₂O, whose band edge has d states."]}, "notes": ["Our DFT code calculated the response to a field and the vibrations at Γ by perturbation theory in RPBE, for the relaxed crystal. The k-mesh may be coarse for the vibrations. It wasn't refined further, since a small error in their forces would change the static permittivity by under 4%."], "caution": "Some of these results are doubtful; see the notes after them.", "structure": {"cell": {"a": 5.438, "c": 10.749}, "sites": [["Cu", "4a", 0, 0, 0], ["Ga", "4b", 0, 0, 0.5], ["S", "8d", 0.2501, 0.25, 0.125]], "relaxed_in": "RPBE", "starting_structure": "a measured one from the Crystallography Open Database"}, "values": {"electronic_permittivity": 8.84, "static_permittivity": 11.8, "refractive_index": 2.973, "birefringence": 0.009, "lowest_optical_vibration_at_Γ_in_cm⁻¹": 77, "highest_vibration_at_Γ_without_the_longitudinal_shift_in_cm⁻¹": 326, "highest_vibration_at_Γ_with_the_longitudinal_shift_in_cm⁻¹": 354}, "notes_on_the_results": {"notes": ["Electronic permittivity ε∞, with the ions held: 8.82 in the plane of a and b and 8.88 along c, with a mean of 8.84. Well below the gap and above the vibrations, the mean gives a refractive index of 2.973, and the birefringence is 0.009, with the higher index for a field along c. In RPBE, whose gaps are usually too narrow, the least direct gap is only 0.58 eV, so the index and the figures that follow from it may be too large. In our tests r²SCAN's ε∞ was 7% above measurement in GaAs, but 29% in Cu₂O, whose band edge has d states.", "Born charges in e, as means over directions: Cu +0.84, Ga +2.78, S −1.81 (principal values −2.81, −1.51 and −1.11).", "Static permittivity, with the ions free and the cell held: 11.5 in the plane of a and b and 12.4 along c, with a mean of 11.8. Of the 2.98 that the ions add to the mean, 0.93 comes from the vibration at 297 cm⁻¹ (kinetic energy 66% S and 34% Ga), 0.70 from that at 226 cm⁻¹ (74% S, 14% Cu and 12% Ga) and 0.55 from that at 238 cm⁻¹ (81% S and 12% Cu). The polar vibrations' mean frequency, weighted by what each adds and taken over inverse squares, is 262 cm⁻¹. That leaves out those under 152 cm⁻¹, which together add only 0.06.", "Optical vibrations at Γ, without the longitudinal shift, in cm⁻¹: 77* (×2), 91*, 96, 110* (×2), 152* (×2), 183, 226*, 238* (×2), 269, 278, 297* (×2), 314, 318* (×2), 320, 326*. Those marked * are infrared-active. The lowest one's kinetic energy is 80% Cu and 12% S, and the highest one's 84% S and 16% Ga. With the field that a long polar wave brings, the highest frequency in any direction is 354 cm⁻¹, and that vibration's kinetic energy is 78% S and 22% Ga."], "on_the_method": {"caveats": ["In RPBE, whose gaps are usually too narrow, the least direct gap is only 0.58 eV, so the index and the figures that follow from it may be too large."]}}, "run_times": {"this_calculation": ["Our DFT code, RPBE DFPT Γ-point phonons, permittivity and Born charges with their ground state (8 atoms, 245 k-points, 1,344-point k-mesh for the field's response in a reduced basis): 6.8 min on 16 vCPUs (AMD EPYC)."]}}